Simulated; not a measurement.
{"title": "The binding of Si–N pairs in Ru", "host": {"structure": "hexagonal close-packed", "space_group": "P6_3/mmc (194)", "sites_in_the_supercell": 96, "its_shortest_side_Å": 10.8}, "method": "Plane-wave PAW DFT in VASP 6.6.1, at 0 K and with no zero-point energy, in one periodic supercell of the ideal crystal. The learned potential PET-MAD proposed starts, and r²SCAN relaxed them. PBEsol and RPBE are single points on those structures, scaled to each one's own volume, and might themselves prefer others. All three share r²SCAN's corrections for a denser k-mesh and for elastic images. Relaxations were at a fixed lattice, at 420 eV on a 3×3×2 shifted mesh. The pairs' began shaken, and any symmetry that they nearly ended with was then made exact. The guests' values are from final single points at 500 eV, on a 4×4×4 shifted mesh, with Gaussian smearing of 0.2 eV extrapolated to none. The denser mesh is 6×6×6 shifted, with r²SCAN's density held, so VASP warns of its stress and forces, which aren't used. The ratios of the host's axes are r²SCAN's in our DFT code, another code. The potential relaxed 35 placings of the pair, and r²SCAN 5 of those: the nearest few, and the potential's lowest. So a lower form, or a bound one further apart, can have been missed. Sites are compared without the correction for images, with a replaced atom going to the bulk. No run with a guest had spin.", "definitions": "A binding energy is the total energy of the two lone guests' cells, less that of the pair's cell and the perfect one, so it's positive where they attract. It's corrected for each cell's elastic energy with its periodic images, by point dipoles in an anisotropic continuum, from r²SCAN's stresses and stiffness in all three methods. Each guest is on the site that r²SCAN found lowest for it alone, of those listed as tried, and may shift in a pair. Only the lowest place of each sort is given, and another, such as a second kind of void, can lie within 0.03 eV. The host lacks only the atoms that the guests replace. No further vacancy, antisite or third guest takes part, and nothing precipitates, though any of those may lie far lower. Spins are collinear, with no spin–orbit coupling. A relaxation volume is that by which the free crystal would swell, and a moment is that in the atom's own sphere. A guest's neighbours are the host's atoms up to 0.35 Å beyond its nearest. A lone guest's offset of under 0.1 Å from its site may only be left from a shaken start.", "lab_check": "Pairs of a substitutional and an interstitial guest missed our mark against measurements. For O with Ti, V and Ta in Nb, r²SCAN binds too weakly by 0.19, 0.14 and 0.24 eV (27, 25 and 80%), so its mean error is 37% of their mean binding, where the mark was 30%. The signs and the order are right. Those measurements (Lauf and Altstetter, Acta Metall. 27, 1979) rest on a model of trapping in alloys of a few per cent. No other host, and no interstitial but O, was checked.", "known_errors": "The cell's size is probably the largest error. Going from 108 to 256 atoms moved r²SCAN's binding energy of the closest pair by 0.004 eV (2%) for Al–Al in Cu and 0.005 (10%) for Cu–Cu in Al, but by 0.08 (48%) for Ti–O in Al, whose greatest fell by 0.06 (60%). So one of under about 0.1 eV may be the cell's, even where the methods agree. Relaxing at the coarser settings can leave 0.02 eV, which is 20% of a weak binding of 0.1 eV. In five cases, denser meshes moved r²SCAN's by up to 0.024 eV (at most 14% of a case's largest), and the other two methods', with the shared correction, by up to 0.04 (at most 42%). In two, a higher cutoff with harder datasets moved them by up to 0.008 eV (5%). Those tests moved a lone guest's relaxation volume by up to 1.3 Å³ (20%). A harder search with the same potential, from another seed, found no lower pair in 6 of 6 cases. All these tests were in Al or Cu, but for one of the self-consistent mesh in Mo. Halving the smearing moves a binding energy by 0.005 eV on average (5% of a weak one), and by up to 0.025. No second code has repeated these values.", "host's_volume_per_atom_Å³": {"r²SCAN": 13.56, "PBEsol": 13.33, "RPBE": 13.97}, "lone_guests_in_r²SCAN": {"Si": {"site": "in place of Ru", "neighbours_Å": "6 Ru at 2.64, 6 Ru at 2.72", "off_its_site_Å": 0.0, "Bader_charge": 0.34, "relaxation_volume_Å³": -1.0, "principal_elastic_dipoles_eV": [-2.7, -2.7, -0.5]}, "N": {"site": "between the sites", "other_sites_tried_eV_above_it": {"off-centre in a vacancy of Ru": 1.57}, "neighbours_Å": "6 Ru at 2.01", "Bader_charge": -1.09, "relaxation_volume_Å³": 8.1, "principal_elastic_dipoles_eV": [17.0, 17.0, 17.0]}}, "pairs": [{"distance_Å": 1.7, "binding_energy_eV": {"r²SCAN": 0.453, "PBEsol": 0.299, "RPBE": 0.407}, "of_which_the_corrections_eV": {"for_images": 0.01, "to_the_densest_mesh": -0.064}, "r²SCAN": {"shared_neighbours": 0, "change_in_relaxation_volume_Å³": 0.0, "host's_largest_move_Å": 0.14, "Si": {"neighbours_Å": "2 Ru at 2.35, 4 Ru at 2.56", "off_its_site_Å": 0.53, "Bader_charge": 1.31}, "N": {"neighbours_Å": "2 Ru at 1.93, 2 Ru at 2.18", "Bader_charge": -1.43}}}, {"distance_Å": 1.71, "binding_energy_eV": {"r²SCAN": 0.495, "PBEsol": 0.414, "RPBE": 0.448}, "of_which_the_corrections_eV": {"for_images": -0.016, "to_the_densest_mesh": -0.07}, "r²SCAN": {"shared_neighbours": 0, "change_in_relaxation_volume_Å³": -1.1, "host's_largest_move_Å": 0.13, "Si": {"neighbours_Å": "1 Ru at 2.32, 2 Ru at 2.45, 2 Ru at 2.57", "off_its_site_Å": 0.48, "Bader_charge": 1.28}, "N": {"neighbours_Å": "2 Ru at 2.04, 2 Ru at 2.07", "Bader_charge": -1.46}}}, {"distance_Å": 3.39, "binding_energy_eV": {"r²SCAN": 0.145, "PBEsol": 0.136, "RPBE": 0.126}, "of_which_the_corrections_eV": {"for_images": -0.009, "to_the_densest_mesh": -0.04}, "r²SCAN": {"shared_neighbours": 3, "change_in_relaxation_volume_Å³": -0.2, "host's_largest_move_Å": 0.14, "Si": {"neighbours_Å": "2 Ru at 2.59, 1 Ru at 2.62, 3 Ru at 2.66, 2 Ru at 2.67, 2 Ru at 2.73, 2 Ru at 2.75", "off_its_site_Å": 0.08, "Bader_charge": 0.36}, "N": {"neighbours_Å": "1 Ru at 1.99, 2 Ru at 2.00, 3 Ru at 2.02", "Bader_charge": -1.09}}}, {"distance_Å": 4.5, "binding_energy_eV": {"r²SCAN": 0.108, "PBEsol": 0.099, "RPBE": 0.092}, "of_which_the_corrections_eV": {"for_images": -0.01, "to_the_densest_mesh": -0.036}, "r²SCAN": {"shared_neighbours": 1, "change_in_relaxation_volume_Å³": -0.3, "host's_largest_move_Å": 0.15, "Si": {"neighbours_Å": "1 Ru at 2.57, 2 Ru at 2.60, 1 Ru at 2.63, 2 Ru at 2.67, 2 Ru at 2.68, 2 Ru at 2.72, 2 Ru at 2.76", "off_its_site_Å": 0.07, "Bader_charge": 0.36}, "N": {"neighbours_Å": "1 Ru at 1.99, 2 Ru at 2.00, 2 Ru at 2.02, 1 Ru at 2.05", "Bader_charge": -1.08}}}], "greatest_binding_energy_of_these_eV": {"r²SCAN": 0.495, "PBEsol": 0.414, "RPBE": 0.448}, "the_methods'_agreement": {"r²SCAN's_lowest_form_within_0.15_Å_of_the_closest": "attracts in r²SCAN, PBEsol and RPBE", "each_method's_lowest_form": "attracts in r²SCAN, PBEsol and RPBE", "methods_that_prefer_another_form_than_r²SCAN's_by_over_0.02_eV": "none"}, "pairing_constant": {"about": "The number of pairs over the product of the lone guests' numbers, all three counted per host atom, in a dilute solution at equilibrium. It's summed over the listed forms that bind, each by its number of orientations, and has no vibrational or magnetic entropy, so it's good only to an order of magnitude at best. It's less sure where a lone guest rattles on its site, as F does in Cu, whose 24 orientations could as well count as one. The guests may not move fast enough to reach it.", "log10_at_100_°C": {"r²SCAN": 7.5, "PBEsol": 6.4, "RPBE": 6.9}, "log10_at_400_°C": {"r²SCAN": 4.6, "PBEsol": 3.9, "RPBE": 4.2}}, "atoms_near_r²SCAN's_lowest_pair_Å": "Si 0.00 0.00 0.00; N -1.21 0.70 -0.99; Ru -0.33 1.80 -2.47; Ru -1.72 -0.61 -2.47; Ru -1.69 2.59 -0.30; Ru -3.09 0.16 -0.30; Ru 1.10 -0.64 1.94; Ru 1.03 -2.20 -0.30; Ru 2.42 0.20 -0.30; Ru -0.31 1.75 1.85; Ru -1.67 -0.61 1.85; Ru -3.07 1.77 -2.47; Ru 1.03 -0.60 -2.46; Ru 1.07 2.55 -0.29; Ru -1.68 -2.20 -0.29", "doubts": ["Some of these results are doubtful; see the notes after them."], "notes_on_the_results": {"doubts": ["r²SCAN's binding energy is still +0.11 eV in the farthest form, so further shells, and the guests' periodic images, may matter too."]}, "run_times": ["a reference's energy against its size, by r²SCAN in VASP (2 atoms): 155 s on 32 vCPUs (AMD EPYC).", "a reference's energy against its size, by PBEsol in VASP (2 atoms): 89 s on 32 vCPUs (AMD EPYC).", "a reference's energy against its size, by RPBE in VASP (2 atoms): 108 s on 32 vCPUs (AMD EPYC).", "a relaxation by r²SCAN at the quick settings, in VASP, 12 runs (96 to 97 atoms): 1,445 to 11,017 s each on 32 vCPUs (AMD EPYC, Intel Xeon).", "the strained host, for its stiffness, by r²SCAN in VASP, 6 runs (2 atoms): 556 to 1,048 s each on 32 vCPUs (AMD EPYC).", "tests of the perfect cell for a distortion and a moment, by r²SCAN in VASP (96 atoms): 9,716 s on 32 vCPUs (AMD EPYC).", "a single point by r²SCAN at the final settings, and on a denser mesh with its density held, in VASP, 9 runs (96 to 97 atoms): 2,837 to 17,069 s each on 32 vCPUs (AMD EPYC, Intel Xeon).", "a search with the learned potential PET-MAD, 6 runs: 22 to 129 s each on 8 vCPUs (AMD EPYC, Intel Xeon).", "a single point by PBEsol at the final settings, in VASP, 7 runs (96 to 97 atoms): 826 to 3,217 s each on 32 vCPUs (AMD EPYC, Intel Xeon).", "a single point by RPBE at the final settings, in VASP, 7 runs (96 to 97 atoms): 623 to 3,054 s each on 32 vCPUs (AMD EPYC, Intel Xeon)."]}